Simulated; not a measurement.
{"molecule": "PF5", "what": "The cross section and rate for the ionisation of phosphorus pentafluoride by electrons, with its polarisability, in the gas", "formula": "F5P", "about": "Each species is calculated as one molecule in vacuum, in its lowest form found. Molecules are chosen to fill series, and some have never been made.", "series": ["The ions of MF5, in the gas", "The ions of PFₙ, in the gas"], "method": {"structure": "The lowest form found of the neutral, a singlet, from starts that the learned potential OrbMol-v2 proposed. It was relaxed in ωB97X-D3(BJ), in PySCF.", "cross_section": "The binary-encounter-Bethe (BEB) model of Kim and Rudd (Phys. Rev. A 50, 3954), a formula with no fitted constant, on the binding and kinetic energies of Hartree–Fock orbitals from PySCF 2.15.1. Those are in def2-TZVP. The level with the largest share (100%) of the orbital that ωB97X-D3(BJ)'s ion lacks is moved to ωB97M-V's vertical ionisation energy, as is any that lies above that, and the others keep Hartree–Fock's energies, which are often too deep. The rates depend strongly on those levels, so they're rougher than the peak. It's the total over all the ions that a collision gives, but leaves out excitation followed by autoionisation. Orbitals of like energies are listed together. Atoms beyond Ne have that basis uncontracted, and SBKJC core potentials, after Huo and Kim (Chem. Phys. Lett. 319, 576). Ionisation from those cores is left out.", "on_G₀W₀'s_levels": "The same sum, on ωB97X-D3(BJ)'s orbitals in that basis, with their binding energies from PySCF's G₀W₀ (density-fitted, by analytic continuation), and with no level moved. Each estimates a band of the photoelectron spectrum, without spin–orbit coupling, though beyond about 20 eV a real band often breaks up into satellites. Levels that DFT puts deeper than 40 eV only keep DFT's energies, and are marked so. A level's make-up is Löwdin's, in the free atoms' orbitals.", "dipole_and_polarisability": "ωB97M-V without its VV10 term, in PySCF, with all electrons in x2c-TZVPPall and diffuse functions. The polarisability is the electronic part alone, from the dipole in small static fields."}, "checks_against_measurements": ["On 13 measured peak cross sections of main-group molecules (etchants, CO2 and halides of Si, Ga, Ge and Sn), BEB on Hartree–Fock's levels is off by a mean of 1.54 Å² (20.6%), and it misses the limits that were set beforehand (20% in values, 50% in their differences, and 85% of those with the right sign). Its mean signed error is -9.8%, and its largest is 3.71 Å². Its differences between related molecules are 38% off, and 10 of the 11 that are clearly not zero have the right sign. On those 13, BEB on G₀W₀'s levels is off by 22.7%, and misses the limits too. On 7 more (alcohols, oxides of nitrogen and C2H2), which are too few to judge, the two are off by 12.5% and 20.6%, or 16.1% and 19.5% with a rough value for SiMe4.", "The rates, and the cross sections away from the peak, aren't checked.", "On 240 measured photoelectron bands up to 20 eV, of 50 small closed-shell molecules with no metal (matched in order), G₀W₀ is off by a mean of 0.24 eV (1.6%) and at most 1.0 eV, which passes the limit of 3% that was set beforehand. On 58 measured first bands of closed shells, many with heavy atoms, G₀W₀ is off by a mean of 0.15 eV (1.3%) and at most 0.5 eV, which passes the limit of 3% that was set beforehand. Radicals' aren't checked.", "On 16 measured polarisabilities (of hydrides, halides, three metallocenes and OsO4), ωB97M-V is off by a mean of 0.31 Å³ (3.6%), which passes the limit of 6% that was set beforehand, as do its trends. Its mean signed error is -2.2%, and its largest is 0.93 Å³. Its differences between related molecules are 11% off, and 23 of the 23 that are clearly not zero have the right sign."], "doubts": ["Some of these results are doubtful; see the notes after them."], "vertical_ionisation_energy_eV": {"ωB97M-V": 15.15, "PBE0-D3(BJ)": 14.75, "r²SCAN-D4": 14.13, "B2GP-PLYP-D3(BJ)": 15.51, "CCSD(T)": 15.7}, "Hartree–Fock_orbitals_[binding_eV,kinetic_eV,electrons]": [[18.0, 94.8, 4, "moved to the ionisation energy"], [18.7, 89.5, 6], [19.5, 88.0, 4], [20.6, 82.1, 4], [21.7, 77.0, 4], [23.2, 73.6, 6], [26.4, 69.0, 2], [44.4, 105.4, 4], [46.0, 102.6, 4], [47.7, 86.9, 2], [717.3, 1013.3, 10]], "BEB_cross_section_Å²": {"20 eV": 0.316, "30 eV": 2.15, "50 eV": 4.69, "70 eV": 5.93, "100 eV": 6.65, "200 eV": 6.41, "500 eV": 4.39, "1000 eV": 2.84}, "its_peak": {"eV": 128, "Å²": 6.78}, "BEB_rate_coefficient_for_Maxwellian_electrons_m³_per_s": {"kT = 2 eV": {"value": 6.2e-18, "with_the_methods'_highest_and_lowest_ionisation_energies": [4.9e-18, 1e-17]}, "kT = 3 eV": {"value": 1.3e-16, "with_the_methods'_highest_and_lowest_ionisation_energies": [1.2e-16, 1.8e-16]}, "kT = 5 eV": {"value": 2e-15, "with_the_methods'_highest_and_lowest_ionisation_energies": [1.9e-15, 2.3e-15]}, "kT = 10 eV": {"value": 2.1e-14, "with_the_methods'_highest_and_lowest_ionisation_energies": [2e-14, 2.2e-14]}}, "on_G₀W₀'s_levels": {"G₀W₀_levels_[binding_eV,kinetic_eV,electrons,make-up]": [[15.7, 97.0, 4, "100% F 2p"], [16.4, 90.2, 4, "99% F 2p"], [16.8, 92.4, 2, "99% F 2p"], [17.3, 90.1, 2, "100% F 2p"], [17.8, 90.7, 2, "97% F 2p"], [18.5, 82.3, 4, "96% F 2p"], [19.2, 75.7, 4, "98% F 2p"], [21.0, 74.5, 6, "80% F 2p"], [24.1, 71.6, 2, "63% F 2p, 20% F 2s"], [38.2, 111.8, 2, "98% F 2s"], [38.9, 100.4, 2, "79% F 2s"], [39.9, 102.8, 4, "84% F 2s"], [40.1, 83.3, 2, "72% F 2s, 22% P 3s", "DFT's"], [675.3, 1012.8, 10, "100% F 1s", "DFT's"]], "BEB_cross_section_Å²": {"20 eV": 0.57, "30 eV": 2.89, "50 eV": 5.71, "70 eV": 7.03, "100 eV": 7.74, "200 eV": 7.31, "500 eV": 4.94, "1000 eV": 3.17}, "its_peak": {"eV": 122, "Å²": 7.83}, "BEB_rate_coefficient_for_Maxwellian_electrons_m³_per_s": {"kT = 2 eV": 8.8e-18, "kT = 3 eV": 2e-16, "kT = 5 eV": 2.8e-15, "kT = 10 eV": 2.7e-14}, "agreement": "Its first level, at 15.73 eV, is 4% above ωB97M-V's vertical ionisation energy without its spin–orbit shift. Its peak is 15% above that on Hartree–Fock's levels, and its rate at kT = 3 eV is 48% above theirs."}, "in_ωB97M-V": {"dipole_moment_D": 0.0, "mean_polarisability_Å³": 3.94}, "atoms_in_ωB97X-D3(BJ)_Å": "P 0.000 0.000 0.000; F -0.962 -1.196 0.192; F -0.964 0.915 0.865; F 0.964 -0.915 -0.864; F -0.180 0.951 -1.207; F 1.142 0.245 1.014", "notes_on_the_results": {"doubts": ["ωB97M-V is 0.55 eV from CCSD(T) for the vertical ionisation energy, so the main value is unsure."]}, "run_times": ["ωB97X-D3(BJ) relaxations of a neutral species, with its vibrations, and its single points in four functionals and with spin–orbit coupling, and its ions at that structure, its Hartree–Fock orbitals and its dipole in small fields, in PySCF (6 atoms): 219 s on 4 vCPUs (AMD EPYC).", "ωB97X-D3(BJ) single points of a neutral and its cation, with the neutral's Hartree–Fock orbitals and G0W0 levels, in PySCF (6 atoms): 53 s on 4 vCPUs (AMD EPYC)."]}